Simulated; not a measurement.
{"formula": "KLiI2Br6", "space_group": "P1", "property": "relaxed structure and formation energy", "method": {"name": "r²SCAN+rVV10", "program": "dft"}, "notes": ["The values with spin–orbit coupling rest on a further run, with no atom moved. All the others leave it out.", "The hull is built from a list of measured and predicted phases of these elements, in the same method. Most of those were relaxed by a learned potential and then loosely by DFT, which in a few left the potential's cell as it was.", "The states at the Fermi level are averaged over about 0.1 eV.", "A label such as I1 counts that element's sites, in the structure's order.", "The formation energy is relative to bcc K, bcc Li, solid I₂ and solid Br₂.", "Our list of phases has no other structure of this formula, so none was compared."], "caution": "Some of these results are doubtful; see the notes after them.", "values": {"formation_energy_eV_per_atom": -0.717, "energy_above_hull_meV_per_atom": 74, "cohesive_energy_eV_per_atom": 2.15, "band_gap_eV": 0.0, "states_at_fermi_level_per_eV_per_atom": 0.1, "unenhanced_sommerfeld_coefficient_mJ_per_K2_per_mol_of_atoms": 0.24, "density_g_per_cm3": 3.83, "volume_Å3_per_atom": 33.75, "magnetic_order": "none", "formation_energy_with_spin_orbit_eV_per_atom": -0.719, "band_gap_with_spin_orbit_eV": 0.0, "states_at_fermi_level_with_spin_orbit_per_eV_per_atom": 0.11, "dimensions_of_bonding": 3, "is_polar": true, "nearest_neighbours_Å": {"Li–Br": 2.58, "I–Br": 2.68, "K–Br": 3.23}, "neighbours": {"K": "8 Br at 3.23 to 3.62 Å", "Li": "5 Br at 2.58 to 3.04 Å [distorted LiBr₅ square pyramid]", "I1 and I2": "4 Br (2 at 2.68 to 2.70 and 2 at 3.03 to 3.05 Å, the nearest two 177 to 178° apart)", "Br1": "2 I at 3.03 Å and 1 K at 3.23 Å", "Br2 and Br5": "1 Li at 2.58 Å, 1 I at 2.68 Å and 1 K at 3.28 Å", "Br3 and Br4": "1 I at 2.68 to 2.70 Å, 1 Li at 2.80 to 3.04 Å and 2 K at 3.48 to 3.62 Å", "Br6": "1 Li at 2.63 Å, 2 I at 3.03 and 3.05 Å and 1 K at 3.26 Å"}, "lowest_mixture_of_other_formulas": [{"formula": "KIBr4", "space_group": "P2_1/c", "share_of_atoms": 0.6, "formation_energy_eV_per_atom": -0.717, "structure_is_by_analogy": true}, {"formula": "IBr", "space_group": "Cmcm", "share_of_atoms": 0.2, "formation_energy_eV_per_atom": -0.07, "structure_is_from": "the Materials Project"}, {"formula": "LiBr", "space_group": "Fm-3m", "share_of_atoms": 0.2, "formation_energy_eV_per_atom": -1.736, "structure_is_from": "the Materials Project"}], "energy_above_that_mixture_meV_per_atom": 74}, "structure": {"cell": {"a": 6.062, "b": 7.977, "c": 8.194, "alpha": 67.47, "beta": 80.54, "gamma": 67.26}, "sites": [["K", "1a", 0, 0, 0], ["Li", "1a", 0.5711, 0.4496, 0.4647], ["I", "1a", 0.3402, 0.2148, 0.2614], ["I", "1a", 0.6559, 0.7925, 0.7207], ["Br", "1a", 0.1611, 0.7848, 0.7136], ["Br", "1a", 0.1829, 0.562, 0.2991], ["Br", "1a", 0.5236, 0.8627, 0.2282], ["Br", "1a", 0.4779, 0.1463, 0.7468], ["Br", "1a", 0.818, 0.4372, 0.7002], ["Br", "1a", 0.8274, 0.2362, 0.2745]], "relaxed_in": "r²SCAN+rVV10", "before_relaxation": {"source": "a calculated one from the Alexandria database", "space_group": "P1", "cell": {"a": 6.053, "b": 8.315, "c": 8.888, "alpha": 69.67, "beta": 84.37, "gamma": 69.06}, "sites": [["K", "1a", 0, 0, 0], ["Li", "1a", 0.6078, 0.3872, 0.4943], ["I", "1a", 0.3384, 0.2611, 0.2573], ["I", "1a", 0.6633, 0.7828, 0.717], ["Br", "1a", 0.1613, 0.7847, 0.7271], ["Br", "1a", 0.2156, 0.5773, 0.3257], ["Br", "1a", 0.4956, 0.9398, 0.2046], ["Br", "1a", 0.5057, 0.1244, 0.7356], ["Br", "1a", 0.8207, 0.4382, 0.7031], ["Br", "1a", 0.8365, 0.2637, 0.2656]]}}, "notes_on_the_results": {"notes": ["DFT reaches this structure both by itself and after a learned potential has taken the relaxation's first steps. No distortion of lower symmetry was looked for, except any that an order of spins or orbitals brings, so the crystal may be unstable against one.", "The crystal's relaxation moved far from the starting structure.", "Through its 5 Br, Li shares an edge with 1 I, and corners with 4 I. Through its 4 Br, I1 shares an edge with 1 Li, and corners with 2 Li and 2 I (I–Br–I 172°). Through its 4 Br, I2 shares corners with 2 Li and 2 I (I–Br–I 176°). That count leaves out K.", "No moments survive from a start with parallel spins. The first, coarse run had moments, which died in the relaxation.", "In our runs, under 1% of the halogen-rich crystals that began from a measured structure were metals without moments. So the real crystal may distort, split its valences or take moments, and have a gap, though HSE06 seldom opened one in such a metal's own structure."], "on_the_method": {"known_error": "On compounds with a large volume per atom in our tests, it missed measured formation enthalpies by 0.06 eV per atom and volumes by 1.7% on average. Its competing phases and elements may have used any of our builds. Put on one zero, their energies agreed within 0.13 meV per atom in nine of ten, but about one magnetic run in fifty ended in another state."}}, "run_times": {"relaxation_and_ground_state": ["The learned potential PET-MAD, first guess at the structure, which DFT may not use (10 atoms): 9 s on 4 vCPUs (AMD EPYC).", "r²SCAN+rVV10 single point, 4 runs (10 atoms): from 13 s (36 k-points, spin-polarised) to 44 s (288 k-points) on 16 vCPUs, summing to 89 s.", "r²SCAN+rVV10 single point (10 atoms, 60 k-points, light settings): 13 s on 4 vCPUs (AMD EPYC).", "r²SCAN+rVV10 relaxation, 8 runs (10 atoms): from 14 s (48 k-points, spin-polarised, 2 steps) to 86 s (120 k-points, spin-polarised, 8 steps) on 16 vCPUs, summing to 6.5 min.", "r²SCAN+rVV10 single point with band energies (10 atoms, 144 k-points, bands at 403 k-points): 63 s on 16 vCPUs (Intel Xeon).", "r²SCAN+rVV10 single point with density of states (10 atoms, 60 k-points, 480-point k-mesh for the density of states): 12 s on 16 vCPUs (Intel Xeon).", "r²SCAN+rVV10+SOC single point with density of states (10 atoms, 60 k-points, 480-point k-mesh for the density of states): 65 s on 16 vCPUs (Intel Xeon).", "Together these used 2.8 vCPU-hours."]}}